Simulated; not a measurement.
{"formula": "MgAu8Sn2", "space_group": "Immm", "property": "electric field gradients and quadrupole couplings", "method": {"name": "r²SCAN", "program": "dft", "known_error": "These runs use's own PAW data, which differ from the ground state's."}, "notes": ["The gradients are for atoms at rest. Vzz is the tensor's principal value of largest size. A coupling is the size of eQVzz/h, for the isotope's tabulated quadrupole moment Q (Stone, IAEA, INDC(NDS)-0833, 2021). A site's number counts its element's sites in the structure's order.", "Spin–orbit coupling is left out, which can move the gradients at and beside Au and Sn. In our tests it moved some heavy elements' by next to nothing, and Bi's in Bi₂Se₃ by over half."], "caution": "Some of these results are doubtful; see the notes after them.", "structure": {"cell": {"a": 4.07, "b": 8.527, "c": 12.214}, "sites": [["Mg", "2a", 0, 0, 0], ["Au", "4h", 0, 0.2638, 0.5], ["Au", "4j", 0.5, 0, 0.1716], ["Au", "8l", 0, 0.2496, 0.1616], ["Sn", "4i", 0, 0, 0.3522]], "relaxed_in": "r²SCAN", "starting_structure": "a calculated one from the Alexandria database"}, "values": {"sites": {"Mg": {"Vzz_1e21_V_per_m2": 0.25, "asymmetry": 0.87, "isotope": "25Mg", "quadrupole_coupling_size_MHz": 1.19, "highest_NQR_line_MHz": 0.322}, "Au1": {"Vzz_1e21_V_per_m2": 7.48, "asymmetry": 0.74, "Vzz_axis": "along b", "isotope": "197Au", "quadrupole_coupling_size_MHz": 99.0, "highest_NQR_line_MHz": 53.8}, "Au2": {"Vzz_1e21_V_per_m2": -10.0, "asymmetry": 0.46, "Vzz_axis": "along b", "isotope": "197Au", "quadrupole_coupling_size_MHz": 133, "highest_NQR_line_MHz": 68.7}, "Au3": {"Vzz_1e21_V_per_m2": 8.44, "asymmetry": 0.02, "Vzz_axis": "at 71° to its shortest bond (to Au)", "isotope": "197Au", "quadrupole_coupling_size_MHz": 112, "highest_NQR_line_MHz": 55.8}, "Sn": {"Vzz_1e21_V_per_m2": -3.61, "asymmetry": 0.49}}}, "ground_state": {"method": "r²SCAN", "program": "dft", "energy_above_hull_meV_per_atom": 43, "magnetic_order": "none"}, "notes_on_the_results": {"notes": ["At Au1, a coarser mesh of k-points changes the gradient by 10%.", "At Au2, a coarser mesh of k-points changes the gradient by 8%.", "At Au3, a coarser mesh of k-points changes the gradient by 6%.", "By Löwdin's projections in the DFT code, Au1's d orbitals hold 9.73 electrons, and dxy + dx²−y² − (dxz + dyz)/2 − dz² is 0.00, with z along the axis of Vzz; Au2's d orbitals hold 9.75 electrons, and dxy + dx²−y² − (dxz + dyz)/2 − dz² is −0.01, with z along the axis of Vzz; Au3's d orbitals hold 9.74 electrons, and dxy + dx²−y² − (dxz + dyz)/2 − dz² is 0.00, with z along the axis of Vzz. These counts move charge from anions to cations, so they compare only between sites with like neighbours, and to about 0.03 electron. A positive imbalance makes Vzz more positive, but uneven p orbitals, which aren't counted, often outweigh it.", "The gradient at Au1, Au2 and Au3 is less sure than the known error says. Those of linear gold(I) were 11 to 38% too small, and those of square-planar gold(III) up to 1.9 mm/s off, most of all where the measured one is near zero.", "At Mg and Sn, a coarser mesh of k-points may change the gradient by up to a quarter, or by 0.04 × 10²¹ V/m² where it is small.", "Where the asymmetry is near 1, Vzz's sign and axis say little."]}, "run_times": {"this_property": ["r²SCAN single point with electric field gradients (11 atoms, 864 k-points): 3.0 min on 4 vCPUs (Intel Xeon).", "r²SCAN single point with electric field gradients on a coarser k-mesh as a check (11 atoms, 384 k-points): 68 s on 4 vCPUs (Intel Xeon).", "r²SCAN single point (11 atoms, 384 k-points): 32 s on 4 vCPUs (AMD EPYC).", "Together these used 19 vCPU-minutes."]}}